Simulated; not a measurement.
{"formula": "KInSe2", "space_group": "C2/c", "property": "the gap and the moments in a hybrid functional", "method": {"name": "a hybrid functional, starting from the crystal as relaxed in r²SCAN+rVV10", "program": "dft", "settings": {"hybrid": "B3LYP"}, "run_in": "B3LYP", "as_run": ["The DFT code calculated the crystal as relaxed in r²SCAN+rVV10, with no atom moved, in B3LYP, which has 20% exact exchange at every range, with parameters fitted to molecules."], "in_general": "Bands and any moments are made self-consistent in the hybrid from the ground state's magnetic order, with atoms held and without spin–orbit coupling. The less a crystal screens, the more exact exchange it needs. In our tests against 125 nonmagnetic solids' measured gaps, HSE06 was mostly nearer where PBE0 gave under 5 eV, which averaged 0.5 too wide. PBE0 was nearer above. Beyond 6.5 eV both fell short. The DFT code gives the levels and the moments, and our own scripts find the band edges among them."}, "notes": ["The DFT code calculated the crystal as relaxed in r²SCAN+rVV10, with no atom moved, in B3LYP, which has 20% exact exchange at every range, with parameters fitted to molecules."], "values": {"band_gap_by_B3LYP_in_eV": 2.81}, "structure": {"cell": {"a": 11.438, "b": 11.441, "c": 15.463, "beta": 98.7}, "sites": [["K", "8f", 0.0174, 0.1684, 0.3853], ["K", "8f", 0.232, 0.416, 0.1218], ["In", "8f", 0.1019, 0.1977, 0.6515], ["In", "8f", 0.146, 0.4461, 0.8425], ["Se", "4e", 0, 0.4131, 0.25], ["Se", "4e", 0, 0.9402, 0.25], ["Se", "8f", 0.0587, 0.3107, 0.9495], ["Se", "8f", 0.1989, 0.0599, 0.5505], ["Se", "8f", 0.238, 0.1737, 0.2596]], "relaxed_in": "r²SCAN+rVV10", "starting_structure": "a measured one from the Crystallography Open Database"}, "notes_on_the_results": {"notes": ["Band gap (B3LYP): 2.81 eV, direct, at Γ. r²SCAN+rVV10's own gap is 2.06 eV, and direct."]}, "run_times": {"this_calculation": ["B3LYP single point with band energies (32 atoms, 9 k-points, bands at 5 k-points): 54 s on 32 vCPUs (AMD EPYC)."]}}